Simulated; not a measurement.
{"formula": "ZrS2I2", "space_group": "P-1", "property": "refractive index and optical absorption", "method": {"name": "r²SCAN+rVV10 by independent particles, moved to HSE06's gap, without excitons, local fields, phonons or spin–orbit coupling", "program": "dft", "known_error": "In our tests on 54 crystals with direct gaps over 1.2 eV, it missed the refractive index measured below the gap by 3% on average, while Abbe numbers were about a quarter too high, and absorption near the edge was often only half the measured."}, "notes": ["Local fields would lower the index and the absorption most for light polarised perpendicular to its layers. In our tests on four layered semiconductors, that index less the one within the layers was 0.2 to 0.6 too high, so a large birefringence may be half the real one, and a small one many times too small or of the wrong sign. If p, d or f levels of I form a band edge, spin–orbit coupling mixes them, which can brighten a weak or forbidden transition, though not one that parity forbids, and can shrink the spread between polarisations.", "The onsets share the error of HSE06's gap. In our tests on 150 semiconductors to which it gave 1 to 4 eV, HSE06 missed the measured gap by 0.3 eV on average, and was up to about 1 eV too narrow in ionic ones.", "Coordinates of k are in the reciprocal axes of the conventional cell.", "The remaining notes are on the crystal's structure and ground state.", "The gap in r²SCAN+rVV10 is typically 20 to 30% too narrow, by our tests."], "caution": "Some of these results are doubtful; see the notes after them.", "structure": {"cell": {"a": 7.163, "b": 7.181, "c": 7.864, "alpha": 67.21, "beta": 63.23, "gamma": 61.18}, "sites": [["Zr", "2i", 0.1369, 0.1347, 0.0015], ["S", "2i", 0.1326, 0.0498, 0.7097], ["S", "2i", 0.2915, 0.7776, 0.8878], ["I", "2i", 0.0321, 0.4136, 0.2513], ["I", "2i", 0.4329, 0.81, 0.2532]], "relaxed_in": "r²SCAN+rVV10", "starting_structure": "a calculated one from the Alexandria database"}, "values": {"refractive_index_at_long_wavelengths": 2.43, "electronic_permittivity": 5.91, "refractive_index_at_589_nm": 2.74, "refractive_index_at_589_nm_by_polarisation": {"at 31° from c": 2.61, "at 55° from b": 2.77, "at 28° from a": 2.82}, "birefringence_at_long_wavelengths": 0.087, "birefringence_at_589_nm": 0.211, "abbe_number": null, "onset_of_direct_absorption_at_1_per_μm_eV": 2.11, "onset_above_band_gap_eV": 0.07, "onset_of_direct_absorption_at_10_per_μm_eV": 2.57, "direct_absorption_at_589_nm_per_μm": 0.87, "efficiency_of_an_ideal_solar_cell_0.5_μm_thick_by_direct_absorption_percent": 18.7}, "ground_state": {"method": "r²SCAN+rVV10", "program": "dft", "energy_above_hull_meV_per_atom": 7, "magnetic_order": "none"}, "notes_on_the_results": {"notes": ["Every transition is moved up by 0.60 eV, which makes the least direct gap 2.08 eV, as in HSE06. The band gap in HSE06 is 2.04 eV, and without phonons nothing is absorbed between the two.", "The transition across r²SCAN+rVV10's least direct gap, at a point near k = (0.32, −0.09, 0.43), is weak: its Kane energy 2|p|²/m is 0.06 eV, as a mean over polarisations. The first transition at that point whose mean Kane energy is 1 eV or more lies 2.65 eV higher.", "Some polarisation reaches 1 per μm at 2.08 eV, and at 2.39 eV all of them do, a spread of 0.30 eV. The first polarisation lies at 43° from a and the last at 40° from c, 79° apart.", "Up to 9 eV, the mean ε₂, smoothed by 0.1 eV, has peaks of 2.4 at 2.8 eV and 9.6 at 5.2 eV.", "Light of 589 nm lies above the direct gap, so the index there is the real part of a complex one, which we haven't tested and which can change fast with the wavelength. The mean index rises by 0.2493 from 656 to 486 nm, for an Abbe number of 7.0, which doesn't count, since the crystal absorbs at or near those wavelengths.", "Sunlight (AM1.5G) offers 13.7 mA/cm² above the band gap of 2.04 eV, of which a film 500 nm thick on a mirror, with no reflection at its front, absorbs 11.7. With only the radiative loss of a perfect absorber with that gap, a film's efficiency would be 18.7%.", "Spin–orbit coupling, which is left out, narrows the band gap by 0.05 eV, but hardly changes the least direct one."]}, "run_times": {"this_property": ["HSE06 single point with band energies (10 atoms, 60 k-points, bands at 9 k-points): 37 s on 32 vCPUs (Intel Xeon).", "r²SCAN+rVV10 single point with independent-particle optics (10 atoms, 60 k-points, 123 bands, k·p interpolation between the k-points): 59 s on 4 vCPUs (Intel Xeon).", "r²SCAN+rVV10 single point with independent-particle optics (10 atoms, 60 k-points, 1 k-point for the optics, 27 empty bands): 39 s on 4 vCPUs (Intel Xeon).", "Together these used 26 vCPU-minutes."]}}